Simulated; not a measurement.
{"formula": "Mg2In2Se5", "space_group": "P-3m1", "property": "core-level binding energy in X-ray photoemission", "of": {"line": "Mg 2p3/2"}, "method": {"name": "HSE06 without the valence electrons' spin–orbit coupling, with a core electron taken out of one atom in a supercell of 81 atoms, and the valence electrons relaxed (ΔSCF)", "program": "dft", "known_error": "In our tests without moments, this calculation in HSE06 missed 25 measured lines of B to Ti by 0.45 eV on average, mostly on the low side."}, "notes": ["The hole leaves the supercell charged. The DFT code adds 0.25 eV for its periodic images, with the electrons' permittivity of 6.2 to 6.6 that it gives in r²SCAN.", "Counted from the valence band's top, an energy tells as much of that top as of the atom's charge, and a spectrum that is counted from the Fermi level would lie higher.", "The energies are the calculation's own, with no measured line to set their scale. In the supercell, the DFT code's search for a lower state of the electrons was off. Satellites, vibrations and surfaces are left out."], "caution": "The crystal's structure or ground state is in some doubt; see the notes after the results.", "structure": {"cell": {"a": 4.021, "c": 16.431}, "sites": [["Mg", "2d", "1/3", "2/3", 0.0957], ["In", "2d", "1/3", "2/3", 0.6714], ["Se", "1a", 0, 0, 0], ["Se", "2d", "1/3", "2/3", 0.404], ["Se", "2d", "1/3", "2/3", 0.8233]], "relaxed_in": "r²SCAN+rVV10", "starting_structure": "a calculated one, made by putting other elements into a structure from the Materials Project or the Crystallography Open Database and relaxing it with the learned potential PET-OMat"}, "values": {"binding_energy_from_the_valence_band_top_eV": 49.31, "counted_from": "the valence band's top"}, "ground_state": {"method": "r²SCAN+rVV10", "program": "dft", "energy_above_hull_meV_per_atom": 11, "magnetic_order": "none"}, "notes_on_the_results": {"notes": ["The same calculation in plain r²SCAN gives 51.00 eV. Part of that difference is the core's own, and alike in all of the element's crystals.", "The remaining notes are on the crystal's structure and ground state.", "At its size, the gap in r²SCAN+rVV10 is typically 20 to 40% too narrow, by our tests, and can be under half the real one."]}, "run_times": {"this_property": ["HSE06 single point (9 atoms, 98 k-points): 23 s on 16 vCPUs (AMD EPYC).", "r²SCAN DFPT permittivity and Born charges with their ground state (9 atoms, 225 k-points, further k-points of its own for the field's response): 42 s on 16 vCPUs (AMD EPYC).", "pydefect, image-charge correction: 2 s on 4 vCPUs (AMD EPYC).", "HSE06 ΔSCF core-level binding energy from a ground state and a spin-polarised core-hole run (81 atoms, 9 k-points): 88 min on 32 vCPUs (Intel Xeon).", "r²SCAN+rVV10 single point (9 atoms, 81 k-points): 18 s on 4 vCPUs (AMD EPYC).", "r²SCAN single point (9 atoms, 81 k-points): 31 s on 4 vCPUs (AMD EPYC).", "r²SCAN ΔSCF core-level binding energy from a ground state and a spin-polarised core-hole run (81 atoms, 9 k-points): 5.1 min on 16 vCPUs (AMD EPYC).", "Together these used 49 vCPU-hours."]}}